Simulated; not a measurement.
{"material": "Ta(110) on LaPO₄(001) (monazite structure)", "family": "metal films on ceramics with which they would react", "design": {"metal": "Ta(110)", "substrate": "LaPO4(001)"}, "interface": "Ta(110) on LaPO₄(001) (monazite structure)", "metal_structure": "bcc", "model": "A clean film on a clean face, at 0 K. It is strained to a common cell with at least six of its atoms to a layer, and never to a smaller one or a multiple of that, even where the two lattices match, so it usually meets the face at many different sites. The work of adhesion is the work to part them, or twice the metal's surface energy if that is less. The contact angle follows from it by the Young–Dupré equation.", "method": "r²SCAN+rVV10 with PAW at 450 eV, in the DFT code. The learned potential PET-MAD searched for the face's reconstruction and the film's placing, and DFT relaxed the lowest that it found, with the ceramic's lower half held and the film's outer layers rigid. There is no dipole correction. Each material's crystal and surface energy, and an insulator's band edges, were calculated once beforehand, and aren't among this design's timed runs.", "check_against_measurements": {"summary": "This method failed its check. On 45 pairs that would react, changes in the work of adhesion were 1.3 J/m² from those of liquid drops, mostly read at second hand, where 0.45 was allowed and predicting none gives 0.94. Under half of the large changes had the right sign. The drops' works were divided by 0.78, for temperature. A real drop lies on the products of its reaction, while this film lies on the unreacted crystal. The angle was not scored, and the height and any barrier are unchecked.", "properties": {}}, "work_of_adhesion_J_per_m2": 1.24, "work_to_part_J_per_m2": 1.24, "work_to_part_before_sides_relax_J_per_m2": 1.85, "work_to_part_by_PET_MAD_J_per_m2": 0.87, "given_back_as_sides_relax_J_per_m2": {"film": 0.21, "ceramic": 0.4}, "contact_angle_degrees": 125, "metal_surface_energy_J_per_m2": 2.86, "ceramic_surface_energy_mean_of_both_faces_J_per_m2": 0.88, "first_layer_above_highest_ceramic_atom_angstrom": 1.7, "first_layer_to_nearest_ceramic_atom": {"Ta–O": {"least_angstrom": 2.08, "mean_angstrom": 2.79, "film_atoms": 12, "film_atoms_near_the_least": 7, "near_means_within_angstrom": 0.35}, "Ta–P": {"least_angstrom": 3.25, "mean_angstrom": 3.8, "film_atoms": 12, "film_atoms_near_the_least": 5, "near_means_within_angstrom": 0.35}, "Ta–La": {"least_angstrom": 3.46, "mean_angstrom": 3.78, "film_atoms": 12, "film_atoms_near_the_least": 8, "near_means_within_angstrom": 0.35}}, "in_the_top_angstrom_of_a_cell_of_the_bare_face": "3 O and 1 P", "area_angstrom2": 91.8, "film_principal_strains": [0.0109, -0.0149], "angle_as_laid_between_film_shortest_in_plane_bond_and_face_shortest_repeat_degrees": 55.4, "k_mesh": [4, 2, 1], "electron_barrier_with_HSE06_edges_eV": 2.58, "ceramic_HSE06_gap_on_its_mesh_eV": 7.56, "barrier_range_over_the_middle_atoms_eV": 0.36, "barrier_definition": "The bulk's HSE06 conduction edge, lined up on the electrostatic potential at the slab's middle atoms, less the slab's r²SCAN+rVV10 Fermi level. The range is the span of those atoms' line-ups. That span is between single sites of a thin, relaxed slab, and isn't the mean's error. In 173 test designs the innermost atoms alone moved the mean by at most about 0.25 eV.", "bulk_HSE06_and_r2SCAN_edges_seconds_on_16_CPUs": 391, "crystals": ["LaPO₄ is indexed in P21/c, with a = 6.492 Å, b = 7.067 Å, c = 8.277 Å, β = 126.6°, as DFT relaxed it. It started from the Crystallography Open Database's entry 9001647, which PET-MAD relaxed first."], "structure_relaxed_by_PET_MAD": {"cell_angstrom": [[6.492, 0.0, 0.0], [0.0, 14.134, 0.0], [0.0, 0.0, 32.76]], "elements": ["O", "O", "O", "O", "O", "O", "P", "P", "La", "La", "O", "O", "O", "O", "La", "La", "P", "P", "O", "O", "O", "O", "O", "O", "O", "O", "O", "O", "O", "O", "P", "P", "La", "La", "O", "O", "O", "O", "La", "La", "P", "P", "O", "O", "O", "O", "O", "O", "O", "O", "O", "O", "O", "O", "P", "P", "La", "La", "O", "O", "O", "O", "La", "La", "P", "P", "O", "O", "O", "O", "O", "O", "O", "O", "O", "O", "O", "O", "P", "P", "La", "La", "O", "O", "O", "O", "La", "La", "P", "P", "O", "O", "O", "O", "O", "O", "Ta", "Ta", "Ta", "Ta", "Ta", "Ta", "Ta", "Ta", "Ta", "Ta", "Ta", "Ta", "Ta", "Ta", "Ta", "Ta", "Ta", "Ta", "Ta", "Ta", "Ta", "Ta", "Ta", "Ta", "Ta", "Ta", "Ta", "Ta", "Ta", "Ta", "Ta", "Ta", "Ta", "Ta", "Ta", "Ta", "Ta", "Ta", "Ta", "Ta", "Ta", "Ta", "Ta", "Ta", "Ta", "Ta", "Ta", "Ta"], "positions_angstrom": [[3.746, 4.569, 5.5], [3.746, 11.636, 5.5], [1.658, 5.979, 6.173], [1.658, 13.046, 6.173], [3.62, 1.461, 6.116], [3.62, 8.528, 6.116], [2.609, 4.799, 6.497], [2.609, 11.866, 6.497], [5.77, 4.774, 6.806], [5.77, 11.84, 6.806], [5.627, 0.094, 6.893], [5.627, 7.161, 6.893], [1.604, 3.61, 6.661], [1.604, 10.677, 6.661], [1.486, 1.177, 7.192], [1.486, 8.244, 7.192], [4.615, 1.218, 7.222], [4.615, 8.285, 7.222], [3.401, 5.051, 7.824], [3.401, 12.118, 7.824], [5.539, 2.432, 7.559], [5.539, 9.498, 7.559], [3.793, 0.913, 8.509], [3.793, 7.98, 8.509], [1.144, 6.437, 8.881], [1.144, 13.504, 8.881], [5.785, 4.799, 9.354], [5.785, 11.866, 9.354], [1.174, 2.118, 9.42], [1.174, 9.185, 9.42], [0.167, 5.946, 9.961], [0.167, 13.013, 9.961], [3.365, 5.952, 10.063], [3.365, 13.018, 10.063], [3.105, 3.492, 10.309], [3.105, 10.559, 10.309], [5.66, 7.02, 10.408], [5.66, 14.086, 10.408], [5.351, 2.402, 10.437], [5.351, 9.469, 10.437], [2.076, 2.398, 10.63], [2.076, 9.465, 10.63], [1.07, 5.467, 11.097], [1.07, 12.534, 11.097], [2.903, 1.175, 11.101], [2.903, 8.242, 11.101], [1.098, 2.762, 11.758], [1.098, 9.829, 11.758], [5.162, 4.287, 12.13], [5.098, 11.382, 12.155], [3.339, 5.882, 12.783], [3.227, 12.928, 12.808], [5.085, 1.482, 12.775], [5.2, 8.607, 12.822], [4.206, 4.684, 13.267], [4.124, 11.753, 13.29], [0.921, 4.669, 13.371], [0.844, 11.732, 13.38], [0.503, 0.06, 13.648], [0.637, 7.125, 13.589], [3.19, 3.585, 13.631], [3.136, 10.628, 13.658], [2.788, 1.13, 13.717], [2.92, 8.167, 13.787], [5.981, 1.173, 13.968], [6.135, 8.235, 13.969], [5.137, 5.041, 14.436], [5.02, 12.124, 14.475], [0.336, 2.394, 14.426], [0.532, 9.414, 14.469], [5.011, 0.829, 15.124], [5.2, 7.851, 15.132], [2.703, 6.17, 15.492], [2.515, 13.324, 15.54], [0.858, 4.749, 16.422], [0.657, 11.788, 16.223], [2.502, 2.052, 15.973], [2.809, 8.948, 16.192], [1.797, 5.959, 16.716], [1.48, 13.026, 16.637], [5.018, 5.942, 16.776], [4.684, 13.031, 16.81], [4.464, 3.461, 16.795], [4.597, 10.557, 16.923], [0.803, 7.112, 16.928], [0.471, 14.157, 16.844], [0.193, 2.403, 17.009], [0.45, 9.484, 17.058], [3.354, 2.475, 17.161], [3.728, 9.371, 17.33], [2.786, 5.833, 17.908], [2.302, 12.759, 17.914], [3.997, 1.221, 17.829], [4.728, 8.275, 17.832], [2.31, 3.087, 18.119], [2.737, 9.686, 18.497], [5.311, 12.933, 20.375], [6.891, 15.244, 20.425], [5.245, 8.181, 20.075], [6.739, 10.59, 20.442], [8.525, 12.93, 20.017], [3.839, 15.24, 20.022], [5.3, 3.541, 20.34], [6.748, 5.883, 20.319], [8.359, 8.289, 20.24], [3.651, 10.624, 20.316], [8.42, 3.44, 20.149], [3.483, 5.853, 20.082], [3.619, 12.924, 22.528], [5.244, 15.285, 22.555], [3.58, 8.212, 22.462], [5.221, 10.573, 22.6], [6.907, 12.939, 22.569], [8.548, 15.294, 22.538], [3.608, 3.505, 22.508], [5.186, 5.849, 22.513], [6.835, 8.195, 22.535], [8.503, 10.553, 22.543], [6.863, 3.504, 22.558], [8.47, 5.859, 22.489], [5.238, 12.927, 24.93], [6.86, 15.282, 24.93], [5.238, 8.215, 24.93], [6.86, 10.571, 24.93], [8.484, 12.927, 24.93], [3.614, 15.282, 24.93], [5.238, 3.504, 24.93], [6.86, 5.86, 24.93], [8.484, 8.215, 24.93], [3.614, 10.571, 24.93], [8.484, 3.504, 24.93], [3.614, 5.86, 24.93], [3.614, 12.927, 27.26], [5.238, 15.282, 27.26], [3.614, 8.215, 27.26], [5.238, 10.571, 27.26], [6.861, 12.927, 27.26], [8.484, 15.282, 27.26], [3.614, 3.504, 27.26], [5.238, 5.86, 27.26], [6.861, 8.215, 27.26], [8.484, 10.571, 27.26], [6.861, 3.504, 27.26], [8.484, 5.86, 27.26]]}, "structure_relaxed_by_DFT": {"cell_angstrom": [[6.492, 0.0, 0.0], [0.0, 14.134, 0.0], [0.0, 0.0, 32.76]], "elements": ["O", "O", "O", "O", "O", "O", "P", "P", "La", "La", "O", "O", "O", "O", "La", "La", "P", "P", "O", "O", "O", "O", "O", "O", "O", "O", "O", "O", "O", "O", "P", "P", "La", "La", "O", "O", "O", "O", "La", "La", "P", "P", "O", "O", "O", "O", "O", "O", "O", "O", "O", "O", "O", "O", "P", "P", "La", "La", "O", "O", "O", "O", "La", "La", "P", "P", "O", "O", "O", "O", "O", "O", "O", "O", "O", "O", "O", "O", "P", "P", "La", "La", "O", "O", "O", "O", "La", "La", "P", "P", "O", "O", "O", "O", "O", "O", "Ta", "Ta", "Ta", "Ta", "Ta", "Ta", "Ta", "Ta", "Ta", "Ta", "Ta", "Ta", "Ta", "Ta", "Ta", "Ta", "Ta", "Ta", "Ta", "Ta", "Ta", "Ta", "Ta", "Ta", "Ta", "Ta", "Ta", "Ta", "Ta", "Ta", "Ta", "Ta", "Ta", "Ta", "Ta", "Ta", "Ta", "Ta", "Ta", "Ta", "Ta", "Ta", "Ta", "Ta", "Ta", "Ta", "Ta", "Ta"], "positions_angstrom": [[3.746, 4.569, 5.5], [3.746, 11.636, 5.5], [1.658, 5.979, 6.173], [1.658, 13.046, 6.173], [3.62, 1.461, 6.116], [3.62, 8.528, 6.116], [2.609, 4.799, 6.497], [2.609, 11.866, 6.497], [5.77, 4.774, 6.806], [5.77, 11.84, 6.806], [5.627, 0.094, 6.893], [5.627, 7.161, 6.893], [1.604, 3.61, 6.661], [1.604, 10.677, 6.661], [1.486, 1.177, 7.192], [1.486, 8.244, 7.192], [4.615, 1.218, 7.222], [4.615, 8.285, 7.222], [3.401, 5.051, 7.824], [3.401, 12.118, 7.824], [5.539, 2.432, 7.559], [5.539, 9.498, 7.559], [3.793, 0.913, 8.509], [3.793, 7.98, 8.509], [1.144, 6.437, 8.881], [1.144, 13.504, 8.881], [5.785, 4.799, 9.354], [5.785, 11.866, 9.354], [1.174, 2.118, 9.42], [1.174, 9.185, 9.42], [0.167, 5.946, 9.961], [0.167, 13.013, 9.961], [3.365, 5.952, 10.063], [3.365, 13.018, 10.063], [3.105, 3.492, 10.309], [3.105, 10.559, 10.309], [5.66, 7.02, 10.408], [5.66, 14.086, 10.408], [5.351, 2.402, 10.437], [5.351, 9.469, 10.437], [2.076, 2.398, 10.63], [2.076, 9.465, 10.63], [1.07, 5.467, 11.097], [1.07, 12.534, 11.097], [2.903, 1.175, 11.101], [2.903, 8.242, 11.101], [1.098, 2.762, 11.758], [1.098, 9.829, 11.758], [5.159, 4.295, 12.074], [5.102, 11.382, 12.116], [3.34, 5.891, 12.726], [3.248, 12.939, 12.758], [5.091, 1.5, 12.734], [5.179, 8.628, 12.765], [4.2, 4.69, 13.211], [4.133, 11.762, 13.259], [0.917, 4.672, 13.393], [0.835, 11.741, 13.397], [0.511, 0.071, 13.597], [0.607, 7.135, 13.538], [3.19, 3.591, 13.577], [3.136, 10.645, 13.629], [2.805, 1.12, 13.727], [2.89, 8.189, 13.782], [5.988, 1.182, 13.932], [6.108, 8.247, 13.919], [5.13, 5.048, 14.379], [5.038, 12.131, 14.436], [0.34, 2.4, 14.392], [0.499, 9.42, 14.431], [5.012, 0.818, 15.076], [5.151, 7.849, 15.058], [2.643, 6.174, 15.384], [2.536, 13.298, 15.457], [0.836, 4.744, 16.317], [0.673, 11.789, 16.184], [2.516, 2.047, 15.931], [2.76, 8.914, 16.17], [1.755, 5.965, 16.626], [1.516, 13.025, 16.572], [4.971, 5.943, 16.662], [4.725, 13.012, 16.817], [4.489, 3.473, 16.73], [4.557, 10.536, 16.842], [0.745, 7.098, 16.86], [0.515, 14.161, 16.785], [0.205, 2.402, 17.045], [0.414, 9.497, 17.108], [3.377, 2.49, 17.101], [3.708, 9.348, 17.277], [2.761, 5.849, 17.798], [2.366, 12.761, 17.831], [4.033, 1.262, 17.791], [4.713, 8.264, 17.781], [2.337, 3.13, 18.045], [2.748, 9.65, 18.476], [5.308, 12.923, 20.312], [6.94, 15.223, 20.372], [5.265, 8.144, 20.065], [6.769, 10.623, 20.372], [8.567, 12.905, 19.944], [3.842, 15.218, 20.009], [5.275, 3.538, 20.287], [6.771, 5.842, 20.25], [8.334, 8.226, 20.194], [3.646, 10.649, 20.251], [8.468, 3.443, 20.07], [3.459, 5.822, 20.019], [3.627, 12.94, 22.484], [5.257, 15.291, 22.513], [3.584, 8.199, 22.408], [5.22, 10.574, 22.545], [6.913, 12.935, 22.501], [8.553, 15.295, 22.49], [3.613, 3.507, 22.471], [5.187, 5.857, 22.464], [6.839, 8.192, 22.501], [8.501, 10.567, 22.489], [6.871, 3.509, 22.5], [8.468, 5.849, 22.457], [5.241, 12.927, 24.81], [6.864, 15.283, 24.81], [5.241, 8.216, 24.81], [6.864, 10.571, 24.81], [8.487, 12.927, 24.81], [3.618, 15.283, 24.81], [5.241, 3.504, 24.81], [6.864, 5.86, 24.81], [8.487, 8.216, 24.81], [3.618, 10.571, 24.81], [8.487, 3.504, 24.81], [3.618, 5.86, 24.81], [3.618, 12.927, 27.14], [5.241, 15.283, 27.14], [3.618, 8.216, 27.14], [5.241, 10.571, 27.14], [6.864, 12.927, 27.14], [8.487, 15.283, 27.14], [3.618, 3.504, 27.14], [5.241, 5.86, 27.14], [6.864, 8.216, 27.14], [8.487, 10.571, 27.14], [6.864, 3.504, 27.14], [8.487, 5.86, 27.14]]}, "notes_on_the_results": {"warnings": ["By PET-MAD's energies of known phases, these two would react, by 0.42 eV an atom. This is their contact before any new phase has grown."]}, "run_times": ["search of a film's placings with PET-MAD (144 atoms): 161 s on 16 vCPUs (AMD EPYC).", "r²SCAN+rVV10 relaxation of a slab, 5 runs (48 to 144 atoms): 68 to 587 s each on 16 vCPUs (Intel Xeon).", "r²SCAN+rVV10 levels of a slab (144 atoms): 118 s on 16 vCPUs (Intel Xeon)."]}